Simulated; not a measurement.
{"material": "amorphous SiO₂/largely crystalline HfO₂ with an oxide layer of 75% Ho and 25% U", "family": "dipole layers between amorphous silica and largely crystalline hafnia", "design": {"dopant": "U", "codopant": "Ho", "share": 75}, "added_cations_1e14_per_cm2": {"Ho": 5.44, "U": 1.81}, "method": "Learned potentials made this structure. NEP89 quenched the two films, and PET-MAD relaxed them, and then, with every mass set to 25 u, melted the middle of the stack at 5000 K, held it at 3200 K for 4.5 ps, cooled it to 1400 K in 9 ps and then to 100 K, and relaxed it. r²SCAN in our DFT code at 500 eV (PAW, Γ point, dipole correction) then relaxed it for up to 12 steps, towards 0.12 eV/Å. Atoms tagged 0 stayed where the potentials put them, and those tagged 2 moved as one body. The undoped stacks' and crystalline oxides' values were calculated beforehand in our DFT code, with the same PAW files. A threshold shift is the vacuum step of a blank, which is the same stack with a layer of HfO₂, less this stack's. The learned potential is poor for open 4f shells, so it melted Y in place of Ho, and only the DFT relaxation tells the two apart. There Ho is trivalent, with its 4f electrons held in the core, so their levels are left out of the gap.", "check_against_measurements": "This method missed its check: for six elements, differences between mean shifts were 0.32 V off, where 0.25 was allowed and predicting no change gives 0.44. That supports a large change's direction, and not its size. The other quantities are unchecked. No measured shift was compared for Ho. No measured shift was compared for U.", "limits": "There is no silicon channel, gate metal or fixed charge, and the layer was put at the interface by hand. The potentials have no explicit long-range electrostatics. PET-MAD's energies favour large dipoles more than r²SCAN's do, so it probably exaggerates differences between layers. The slab's free faces can set its gap. The melt's height is fixed by an assumed volume for each oxide, which the added thickness mostly repeats.", "note": "This is one small glass. Its step scatters from glass to glass by 0.6 to 1.2 V, depending on the layer, so only the mean of many is a prediction. A state's shares are as our DFT code divides it among the atoms, and another division would give other shares.", "caution": "Some of these results are doubtful; see the notes after them.", "zero_of_the_shifts": "The blank only adds HfO₂ to HfO₂, which should shift nothing, yet its vacuum step lies 0.26 ± 0.05 V from that of the stack with no layer, for an unknown cause. So the zero of these shifts is unsure by about that much, and those from the blank were mostly more negative than the measured ones. This layer's mean shift is negative from the blank and positive from the stack with no layer, so the calculation doesn't show which way it moves a threshold.", "threshold_shift_of_all_cells_V": {"mean": -0.225, "standard_error": 0.073, "cells": 126, "mean_from_the_stack_with_no_layer": 0.042}, "r2SCAN": {"vacuum_step_hafnia_less_silica_eV": 0.662, "slab_gap_eV": 1.537, "highest_filled_state_shares": {"O": 0.94, "Si": 0.0, "Hf": 0.05, "Ho": 0.0, "U": 0.0}, "lowest_empty_state_shares": {"O": 0.11, "Si": 0.0, "Hf": 0.0, "Ho": 0.0, "U": 0.88}, "threshold_shift_V": -2.302, "largest_force_left_eV_per_angstrom": 0.394, "dopants": {"Ho": {"effective_coordination_number": 4.97, "oxygen_bond_angstrom": 2.251, "share_of_its_oxygens_on_Si": 0.32, "share_of_its_oxygens_on_Hf": 0.6}, "U": {"effective_coordination_number": 4.09, "oxygen_bond_angstrom": 1.999, "share_of_its_oxygens_on_Si": 0.4, "share_of_its_oxygens_on_Hf": 0.3}}, "Si_O_Si_bridges": 42, "oxygens_on_one_Si": 11, "O_O_bonds": 0}, "HSE06_on_that_structure": {"vacuum_step_hafnia_less_silica_eV": 0.635, "slab_gap_eV": 3.019}, "structure_from_the_learned_potentials": {"cell_angstrom": [10.5, 10.5, 29.0], "elements": "O O Si O Si O Si O O O O Si O Si O O Si O O O O O O Si O O O O Si O O O Si Si Si O O Si O O Si O Si O O Si Si O O Si O Si Si O Si Si O O O O O O O O O O O Si O O Si Si O O Hf Hf O O O Hf Hf O O O O Hf Hf O Hf O Hf Hf O O O O O O O Hf Hf O O O O O O O O O Hf Hf O O O Hf Hf O O Hf O Hf O O O O Hf O Hf Hf O Hf Hf O O O O O Hf O Hf O O O Ho U O O O O O O O Ho O O O O O O Ho U Ho O Ho Ho O", "tags": "00001100111011010101000000110000100001011011001110101111010001100100101011122122111212212221211121221111211112211212122221222111222112221212122111111111111111111111111", "positions_angstrom": [[2.664, 7.051, 7.286], [5.564, 3.476, 7.758], [6.219, 0.589, 6.788], [2.446, 10.055, 8.698], [4.381, 5.133, 12.833], [9.164, 1.362, 9.869], [6.163, 3.412, 6.257], [1.375, 8.033, 5.253], [7.023, 10.448, 10.327], [6.45, 6.804, 9.735], [8.347, 5.076, 12.0], [8.824, 4.387, 7.075], [5.153, 6.346, 11.989], [5.424, 2.689, 11.227], [7.292, 1.156, 7.9], [3.145, 3.095, 15.642], [5.41, 6.345, 5.764], [3.955, 7.132, 9.671], [6.736, 7.254, 5.454], [1.278, 7.9, 9.864], [0.376, 8.959, 7.505], [8.032, 5.595, 7.755], [9.531, 3.603, 8.315], [0.558, 3.048, 8.337], [3.46, 4.846, 8.336], [6.916, 9.828, 6.053], [5.233, 3.703, 12.491], [7.912, 3.21, 13.955], [0.179, 8.973, 5.906], [4.008, 6.889, 5.07], [3.392, 2.081, 8.358], [5.607, 4.732, 5.44], [10.358, 1.908, 10.84], [7.649, 8.38, 6.245], [3.836, 6.4, 8.213], [9.908, 4.815, 5.935], [5.872, 1.86, 5.791], [0.675, 10.377, 12.94], [5.21, 6.528, 7.362], [8.908, 6.836, 10.064], [8.944, 3.906, 12.931], [7.77, 8.082, 7.856], [5.275, 7.307, 10.711], [7.962, 7.623, 12.598], [9.162, 8.438, 5.608], [3.307, 0.58, 7.735], [7.819, 6.804, 8.87], [2.214, 2.796, 12.821], [9.972, 1.77, 18.1], [0.934, 4.253, 5.829], [2.842, 5.415, 12.433], [4.21, 3.451, 8.621], [7.57, 1.278, 9.563], [5.043, 0.433, 15.778], [1.442, 8.827, 8.67], [6.038, 10.265, 11.624], [0.987, 2.714, 5.208], [4.423, 3.407, 10.193], [1.383, 4.032, 7.358], [1.86, 5.415, 5.196], [4.829, 0.07, 7.484], [0.881, 2.795, 9.89], [9.747, 2.811, 12.028], [2.594, 0.757, 6.28], [7.766, 3.491, 6.276], [2.15, 1.796, 18.113], [0.278, 0.039, 5.4], [2.464, 6.873, 5.666], [5.258, 8.855, 11.24], [0.528, 1.597, 7.589], [8.898, 6.612, 11.726], [1.073, 1.298, 6.059], [2.14, 4.895, 17.84], [2.499, 10.31, 19.908], [8.843, 5.055, 19.739], [2.464, 8.672, 23.51], [0.994, 8.675, 22.116], [7.232, 1.468, 18.328], [8.965, 8.683, 21.909], [2.466, 1.67, 23.509], [6.223, 10.3, 18.756], [4.907, 3.458, 20.256], [7.71, 10.334, 20.113], [1.319, 10.424, 23.93], [6.706, 8.535, 15.542], [2.466, 5.168, 23.507], [10.382, 3.422, 22.394], [9.978, 4.909, 18.021], [7.719, 5.174, 23.494], [3.764, 6.921, 23.879], [5.128, 6.923, 22.404], [3.354, 1.601, 19.853], [3.762, 10.422, 23.885], [0.478, 3.14, 16.045], [10.362, 8.85, 18.084], [2.385, 10.245, 16.3], [8.965, 1.673, 21.912], [10.171, 3.428, 20.209], [0.997, 5.171, 22.111], [5.126, 10.422, 22.406], [3.565, 5.145, 19.71], [4.731, 1.607, 18.284], [9.774, 6.903, 20.108], [4.741, 6.86, 20.294], [3.711, 8.676, 21.924], [7.671, 3.364, 19.919], [8.43, 0.361, 15.433], [7.281, 5.453, 18.486], [0.762, 0.914, 14.247], [6.241, 8.674, 22.11], [5.13, 3.422, 22.403], [0.891, 3.327, 18.496], [10.163, 0.004, 20.312], [6.243, 1.671, 22.117], [2.344, 7.051, 19.384], [10.384, 6.923, 22.392], [3.543, 8.622, 19.823], [9.016, 6.926, 23.862], [6.573, 10.421, 23.928], [7.718, 8.674, 23.495], [8.969, 5.175, 21.909], [3.704, 5.338, 16.317], [1.318, 3.423, 23.93], [9.014, 10.426, 23.872], [3.715, 1.67, 21.923], [5.096, 6.762, 16.639], [9.148, 8.865, 19.71], [8.3, 6.274, 15.939], [7.72, 1.672, 23.5], [10.38, 10.426, 22.397], [3.763, 3.418, 23.879], [3.486, 1.368, 16.632], [8.805, 1.584, 19.75], [6.243, 5.174, 22.109], [6.574, 3.426, 23.925], [1.321, 6.92, 23.925], [2.321, 3.456, 20.017], [9.013, 3.424, 23.865], [6.983, 7.034, 17.131], [3.715, 5.169, 21.923], [6.212, 3.342, 18.495], [0.997, 1.674, 22.115], [6.575, 6.925, 23.923], [6.85, 3.3, 16.522], [6.752, 1.616, 14.996], [8.264, 9.017, 14.27], [9.846, 8.667, 15.369], [5.001, 10.428, 20.32], [6.714, 10.265, 13.106], [1.767, 9.213, 12.924], [4.447, 5.26, 14.443], [7.463, 8.56, 18.398], [6.835, 2.533, 10.359], [1.827, 7.282, 11.928], [5.085, 1.132, 11.646], [10.404, 6.706, 12.215], [10.093, 4.422, 13.994], [2.529, 6.988, 16.209], [4.595, 9.081, 18.104], [9.633, 9.822, 12.959], [4.131, 8.733, 16.023], [1.332, 3.064, 14.337], [0.064, 10.494, 16.559], [4.627, 4.615, 18.027], [8.778, 4.257, 16.002], [0.911, 6.857, 17.769], [0.715, 0.722, 11.512]]}, "structure_after_r2SCAN": {"cell_angstrom": [10.5, 10.5, 29.0], "elements": "O O Si O Si O Si O O O O Si O Si O O Si O O O O O O Si O O O O Si O O O Si Si Si O O Si O O Si O Si O O Si Si O O Si O Si Si O Si Si O O O O O O O O O O O Si O O Si Si O O Hf Hf O O O Hf Hf O O O O Hf Hf O Hf O Hf Hf O O O O O O O Hf Hf O O O O O O O O O Hf Hf O O O Hf Hf O O Hf O Hf O O O O Hf O Hf Hf O Hf Hf O O O O O Hf O Hf O O O Ho U O O O O O O O Ho O O O O O O Ho U Ho O Ho Ho O", "tags": "00001100111011010101000000110000100001011011001110101111010001100100101011122122111212212221211121221111211112211212122221222111222112221212122111111111111111111111111", "positions_angstrom": [[2.664, 7.051, 7.286], [5.564, 3.476, 7.758], [6.219, 0.589, 6.788], [2.446, 10.055, 8.698], [4.527, 4.908, 12.756], [9.27, 1.244, 9.738], [6.163, 3.412, 6.257], [1.375, 8.033, 5.253], [7.139, 10.31, 10.213], [6.514, 6.739, 9.741], [8.581, 4.756, 11.557], [8.824, 4.387, 7.075], [4.933, 6.215, 11.811], [5.548, 2.537, 11.156], [7.292, 1.156, 7.9], [3.32, 2.957, 14.95], [5.41, 6.345, 5.764], [3.99, 7.166, 9.634], [6.736, 7.254, 5.454], [1.354, 7.828, 9.83], [0.376, 8.959, 7.505], [8.032, 5.595, 7.755], [9.531, 3.603, 8.315], [0.558, 3.048, 8.337], [3.46, 4.846, 8.336], [6.916, 9.828, 6.053], [5.405, 3.557, 12.397], [8.075, 2.925, 13.611], [0.179, 8.973, 5.906], [4.008, 6.889, 5.07], [3.392, 2.081, 8.358], [5.607, 4.732, 5.44], [10.534, 1.648, 10.676], [7.649, 8.38, 6.245], [3.836, 6.4, 8.213], [9.908, 4.815, 5.935], [5.872, 1.86, 5.791], [0.887, 10.068, 12.62], [5.21, 6.528, 7.362], [9.037, 6.79, 9.907], [9.091, 3.654, 12.622], [7.77, 8.082, 7.856], [5.32, 7.26, 10.664], [8.175, 7.225, 12.457], [9.162, 8.438, 5.608], [3.307, 0.58, 7.735], [7.852, 6.796, 8.84], [2.359, 2.434, 12.245], [10.134, 1.601, 17.455], [0.934, 4.253, 5.829], [2.884, 4.992, 12.699], [4.21, 3.451, 8.621], [7.667, 1.172, 9.513], [5.317, 0.292, 15.284], [1.403, 8.859, 8.72], [6.25, 10.152, 11.586], [0.987, 2.714, 5.208], [4.531, 3.319, 10.167], [1.383, 4.032, 7.358], [1.86, 5.415, 5.196], [4.829, 0.07, 7.484], [0.963, 2.724, 9.841], [10.04, 2.479, 11.967], [2.594, 0.757, 6.28], [7.766, 3.491, 6.276], [2.281, 1.601, 17.398], [0.278, 0.039, 5.4], [2.464, 6.873, 5.666], [5.412, 8.751, 11.278], [0.528, 1.597, 7.589], [9.123, 6.326, 11.495], [1.073, 1.298, 6.059], [2.235, 4.764, 17.207], [2.607, 10.122, 19.22], [8.992, 4.871, 19.123], [2.599, 8.498, 22.856], [1.128, 8.501, 21.462], [7.383, 1.242, 17.496], [9.099, 8.509, 21.255], [2.601, 1.496, 22.855], [6.344, 10.14, 18.11], [5.043, 3.312, 19.638], [7.828, 10.221, 19.456], [1.453, 10.25, 23.276], [6.781, 8.377, 15.13], [2.6, 4.994, 22.853], [10.516, 3.248, 21.74], [10.116, 4.766, 17.375], [7.853, 5.0, 22.84], [3.898, 6.747, 23.226], [5.263, 6.749, 21.75], [3.473, 1.391, 19.217], [3.896, 10.248, 23.231], [0.693, 2.985, 15.45], [10.545, 8.693, 17.538], [2.691, 10.057, 15.71], [9.1, 1.499, 21.258], [10.313, 3.263, 19.543], [1.131, 4.997, 21.457], [5.26, 10.248, 21.752], [3.69, 4.976, 19.113], [4.875, 1.479, 17.669], [9.896, 6.722, 19.455], [4.87, 6.68, 19.634], [3.845, 8.502, 21.27], [7.816, 3.146, 19.254], [8.844, -0.116, 15.22], [7.426, 5.279, 17.894], [1.003, 0.698, 13.826], [6.375, 8.5, 21.456], [5.264, 3.248, 21.75], [1.048, 3.16, 17.831], [10.289, -0.156, 19.659], [6.377, 1.497, 21.463], [2.464, 6.894, 18.704], [10.518, 6.749, 21.738], [3.669, 8.44, 19.179], [9.15, 6.752, 23.208], [6.707, 10.247, 23.274], [7.852, 8.5, 22.842], [9.103, 5.001, 21.255], [3.792, 5.251, 15.836], [1.453, 3.249, 23.276], [9.148, 10.252, 23.218], [3.849, 1.496, 21.269], [5.093, 6.68, 16.352], [9.269, 8.694, 19.107], [8.428, 6.335, 15.388], [7.854, 1.498, 22.846], [10.515, 10.252, 21.743], [3.897, 3.244, 23.226], [3.703, 1.231, 15.979], [8.957, 1.404, 19.091], [6.377, 5.0, 21.456], [6.708, 3.252, 23.271], [1.455, 6.746, 23.271], [2.457, 3.255, 19.339], [9.148, 3.25, 23.211], [7.01, 6.88, 16.664], [3.849, 4.995, 21.269], [6.325, 3.163, 17.897], [1.131, 1.5, 21.461], [6.709, 6.751, 23.269], [7.066, 3.267, 16.002], [7.218, 1.283, 14.921], [8.615, 8.58, 14.107], [10.334, 8.303, 14.96], [5.116, 10.302, 19.67], [7.077, 10.144, 12.959], [2.038, 8.945, 12.607], [4.994, 5.24, 14.234], [7.575, 8.364, 17.869], [6.967, 2.421, 10.318], [2.065, 6.988, 11.8], [5.246, 0.982, 11.575], [10.654, 6.387, 11.905], [10.178, 4.353, 13.624], [2.65, 6.896, 15.568], [4.734, 8.957, 17.504], [9.883, 9.438, 12.657], [4.336, 8.582, 15.437], [1.504, 2.923, 13.722], [0.453, 10.366, 16.166], [4.735, 4.409, 17.433], [8.915, 4.278, 15.53], [1.015, 6.736, 17.083], [0.864, 0.357, 11.131]]}, "notes_on_the_results": {"known_limit": "Where our DFT code holds a lanthanide's 4f shell in the core, it uses pslibrary's PAW files with an added f projector. That projector was set by agreement with VASP, so a repeat in VASP isn't wholly independent. "}, "run_times": ["melt and quench of 2 cells with the learned potential PET-MAD, 64 runs (167 atoms): 2,405 to 5,706 s each on 4 vCPUs (AMD EPYC, Intel Xeon).", "r²SCAN relaxation in our DFT code, 128 runs (167 atoms): 357 to 2,439 s each on 16 vCPUs (AMD EPYC, Intel Xeon).", "HSE06 single point in our DFT code, 4 runs (167 atoms): 671 to 1,507 s each on 16 vCPUs (AMD EPYC, Intel Xeon)."]}